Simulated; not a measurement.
{"formula": "MnCoAl12", "space_group": "Amm2", "property": "orbital make-up of the electronic states", "method": {"name": "r²SCAN, with Löwdin's projections of the states", "program": "our DFT code", "known_error": "In our tests on 61 crystals, our DFT code and VASP agreed within 0.05 eV on a centre and 1 point on a share nine times in ten, but another choice of orbitals often changes a share by 10 to 60% of itself, and typically moves a centre by 0.1 eV, or by 0.3 for an early metal's d and 0.7 for a metal's p."}, "notes": ["Our DFT code projects the states on free atoms' orbitals, made orthogonal by Löwdin's method, and our own script averages over energy, so counts and shares are approximate.", "A shell's centre is the mean energy of the middle 80% of its filled states, over all its element's atoms, and its marks are the means around their 10% and 90% points. Its count includes its share of the bonds, so a formally empty shell has one too.", "Energies are from the Fermi level, and states are counted down to −12 eV, or −17 for Al 3p. A shell may have gaps between its marks, so its centre is a mean and needn't be a level. Weight in a distant band can pull a mark far out, and the centre too.", "Densities of states are of both spins, and are converged to about 5%, except beside narrow peaks and in dips. Those at the Fermi level are averaged over about 0.1 eV, so beside a steep edge they take in its tail.", "The rest of the states lies in shells that aren't named, such as most elements' outer s, or in no orbital, as between the atoms. Most metals' empty p shells aren't projected on, so their neighbours' counts and shares take in part of that weight.", "The remaining notes are on the crystal's structure and ground state.", "r²SCAN puts the magnetic metals Cr, Fe and Co too low in energy beside many of their compounds, so one that has been made can seem unstable, most of all where that element is among its competing phases.", "r²SCAN can give a metal moments that are too large, or that the real one lacks, and can choose the wrong order."], "structure": {"cell": {"a": 8.694, "b": 7.412, "c": 6.443}, "sites": [["Mn", "2a", 0, 0, 0], ["Co", "2b", 0.5, 0, 0.0728], ["Al", "4c", 0.1512, 0, 0.6813], ["Al", "4c", 0.3476, 0, 0.3867], ["Al", "4d", 0, 0.1811, 0.3291], ["Al", "4e", 0.5, 0.1824, 0.7432], ["Al", "8f", 0.252, 0.1772, 0.0322]], "relaxed_in": "r²SCAN", "starting_structure": "a guess, made by putting other elements into another crystal's structure, and relaxing or resizing it with learned potentials"}, "values": {"filled_shells": {"Mn 3d": {"electrons_per_atom": 6.2, "centre_eV": -1.93, "lower_mark_eV": -3.8, "upper_mark_eV": -0.7}, "Co 3d": {"electrons_per_atom": 8.1, "centre_eV": -2.36, "lower_mark_eV": -3.9, "upper_mark_eV": -1.2}, "Al 3p": {"electrons_per_atom": 2.1, "centre_eV": -4.51, "lower_mark_eV": -9.0, "upper_mark_eV": -1.1}}, "states_at_the_fermi_level_per_eV_per_atom": 0.26, "mean_states_per_eV_per_atom_in_ranges_from_the_fermi_level": {"−1.5 to 0 eV": 0.41, "−0.3 to 0 eV": 0.24, "0 to 0.3 eV": 0.29, "0 to 1.5 eV": 0.42}, "shares_at_the_fermi_level_percent": {"Al 3p": 48, "Mn 3d": 15, "Co 3d": 11, "the rest": 26}, "states_at_the_fermi_level_per_eV_per_atom_of_its_element": {"Mn 3d": 0.55, "Co 3d": 0.39, "Al 3p": 0.15}}, "ground_state": {"method": "r²SCAN", "program": "our DFT code", "energy_above_hull_meV_per_atom": 27, "magnetic_order": "antiferromagnetic"}, "notes_on_the_results": {"notes": ["Within 1.5 eV of the Fermi level the density of states, per eV and atom and averaged over about 0.1 eV, is highest (0.64) at −1.40 eV. Within 1.5 eV of the Fermi level it is lowest (0.24) at −0.20 eV."]}, "run_times": {"this_property": ["Our DFT code, r²SCAN single point with density of states (28 atoms, 6×6×6 k-mesh, 11×11×11 k-mesh for the density of states, spin-polarised): 4.4 min on 16 vCPUs (AMD EPYC)."]}}